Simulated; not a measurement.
{"material": "amorphous La₀.₇Sc₀.₃O₁.₅ on 4H-SiC", "family": "amorphous insulators on GaN and silicon carbide", "design": {"channel": "4H-SiC", "host": "La", "guest": "Sc", "share": 0.3, "nitrogen": 0}, "what": "one cell of amorphous La₀.₇Sc₀.₃O₁.₅", "formula": "La28Sc12O60", "method": "Quenched from the melt with the learned potential PET-MAD, which also gave the vibrations, and relaxed with its cell in r²SCAN (our DFT code). The gap with vibrations is from one snapshot, so its difference from the gap at rest is noisy. A gap is at Γ. It passes over one filled level for every 20 anions, and up to as many empty ones that are spread over fewer than ten atoms. The optical permittivity is from r²SCAN in VASP.", "check_against_measurements": {"summary": "Barriers for holes were compared with 18 photoemission values from three groups, mostly of simple oxides on GaN. A change of insulator within one group's values was 0.63 eV off, against 1.03 eV for predicting no change, but among the metal oxides alone it was hardly better than predicting no change. Barriers for electrons failed the same check (1.6 eV off, no better than no change), and oxynitrides, the interface's own dipole and the other properties are unchecked.", "properties": {"barrier for holes": {"bar": "missed, with an error in a change of 0.63 eV, where 0.5 was allowed and predicting no change gives 1.03", "least_change_taken_as_resolved": "0.65 eV"}}, "failed": {"barrier for electrons": "an error in a change of 1.63 eV, against a bar of 0.50 and 1.60 for predicting no change"}}, "known_limit": "Against 12 measured cases on GaN and SiC, ten of this method's conduction edges were within about 0.8 eV, as often high as low. MgO's was about 3 eV too low, and that of an oxide of Al and Ti 1.5 eV too high. So a change in the barrier for electrons between insulators was no better than predicting none.", "caveats": ["By our own rule, a cell is partly crystallised if its cations' strongest Bragg peak is over half a perfect crystal's. Glassy ones have 0.15 to 0.4 of it, and some lie between.", "The hybrid's gaps of these glasses can miss those of real films by about 2 eV either way. Silica's is 9.9 eV against a measured 8.9 (Afanas'ev and Stesmans, 2000), and MgO's barriers on GaN are 2.3 eV for holes and 0.1 for electrons, against a measured 1.2 and 2.8 (Supardan and colleagues, 2019)."], "quench_ps": 13.8, "partly_crystallised": false, "density_g_cm3": 5.479, "optical_permittivity_zz": 4.184, "gap_ev": {"r2scan": 3.788, "hse06": 4.817, "dielectric_dependent_pbe0": 5.463, "dielectric_dependent_pbe0_with_vibrations": 5.163}, "cations": {"La": {"anions_around": 6.393, "median_bond_angstrom": 2.462}, "Sc": {"anions_around": 5.417, "median_bond_angstrom": 2.093}}, "largest_force_left_ev_angstrom": 0.029, "structure_from_learned_potential": {"lattice_angstrom": [[11.709, 0.0, 0.0], [0.0, 11.709, 0.0], [0.0, 0.0, 11.709]], "sites_fractional": [["O", 0.6544, 0.8103, 0.944], ["La", 0.4834, 0.7926, 0.6018], ["La", 0.1949, 0.6673, 0.0585], ["La", 0.6887, 0.0124, 0.5268], ["O", 0.9254, 0.8831, 0.653], ["O", 0.1301, 0.9281, 0.7276], ["O", 0.0262, 0.5698, 0.1076], ["La", 0.5165, 0.203, 0.0181], ["La", 0.9966, 0.0824, 0.6802], ["Sc", 0.7332, 0.6566, 0.9271], ["O", 0.0064, 0.7543, 0.4456], ["O", 0.14, 0.07, 0.9657], ["La", 0.282, 0.0346, 0.4957], ["La", 0.991, 0.8832, 0.3055], ["O", 0.6227, 0.2923, 0.6534], ["O", 0.799, 0.5229, 0.0303], ["O", 0.4853, 0.6452, 0.3626], ["O", 0.294, 0.8531, 0.0013], ["La", 0.2837, 0.9702, 0.837], ["O", 0.07, 0.6904, 0.6587], ["La", 0.0708, 0.5584, 0.4171], ["La", 0.9773, 0.8176, 0.8489], ["O", 0.668, 0.8498, 0.6458], ["O", 0.6026, 0.1272, 0.8481], ["O", 0.2777, 0.8346, 0.5297], ["Sc", 0.2192, 0.3016, 0.5645], ["O", 0.5764, 0.5855, 0.8932], ["Sc", 0.9908, 0.4036, 0.6485], ["O", 0.8748, 0.0371, 0.209], ["La", 0.7569, 0.4782, 0.406], ["O", 0.8577, 0.9777, 0.9299], ["O", 0.1472, 0.4575, 0.5721], ["La", 0.5369, 0.2782, 0.4407], ["O", 0.6721, 0.5764, 0.2238], ["O", 0.7373, 0.2662, 0.0382], ["O", 0.5679, 0.8306, 0.1838], ["O", 0.1523, 0.813, 0.2102], ["La", 0.9638, 0.1425, 0.0365], ["O", 0.8641, 0.7425, 0.0245], ["O", 0.8998, 0.2707, 0.2264], ["O", 0.6357, 0.0747, 0.128], ["Sc", 0.423, 0.4762, 0.964], ["La", 0.7546, 0.9022, 0.0999], ["O", 0.488, 0.0839, 0.5422], ["Sc", 0.699, 0.4122, 0.1181], ["O", 0.7195, 0.6627, 0.4608], ["La", 0.2774, 0.3036, 0.2213], ["O", 0.418, 0.4087, 0.3243], ["O", 0.9054, 0.5209, 0.2843], ["La", 0.6889, 0.9533, 0.8118], ["O", 0.2322, 0.213, 0.4181], ["O", 0.4606, 0.3715, 0.8322], ["Sc", 0.8587, 0.6345, 0.1607], ["O", 0.8381, 0.6751, 0.7988], ["O", 0.1107, 0.4244, 0.7892], ["O", 0.3838, 0.3566, 0.5704], ["O", 0.3924, 0.1415, 0.168], ["O", 0.5774, 0.8713, 0.4224], ["O", 0.4525, 0.866, 0.7856], ["La", 0.2402, 0.0025, 0.1343], ["O", 0.2628, 0.5974, 0.4091], ["O", 0.0409, 0.3361, 0.0267], ["O", 0.7923, 0.0925, 0.6778], ["O", 0.0714, 0.9989, 0.4652], ["O", 0.3289, 0.6062, 0.9011], ["La", 0.5671, 0.4782, 0.7024], ["La", 0.9703, 0.5017, 0.912], ["La", 0.2191, 0.5889, 0.7288], ["Sc", 0.6415, 0.7357, 0.3253], ["O", 0.5768, 0.4601, 0.4966], ["La", 0.52, 0.002, 0.2734], ["Sc", 0.4982, 0.5305, 0.2259], ["O", 0.5327, 0.4151, 0.0885], ["La", 0.4684, 0.7526, 0.9707], ["O", 0.3895, 0.6156, 0.1276], ["La", 0.0273, 0.1916, 0.3653], ["O", 0.9117, 0.5079, 0.5358], ["O", 0.4226, 0.6034, 0.6278], ["La", 0.768, 0.2484, 0.8069], ["Sc", 0.4046, 0.5178, 0.472], ["O", 0.1198, 0.1386, 0.2017], ["La", 0.1902, 0.2649, 0.8933], ["O", 0.6711, 0.3334, 0.275], ["O", 0.815, 0.7801, 0.2557], ["O", 0.6687, 0.1209, 0.3653], ["O", 0.0262, 0.2558, 0.5663], ["O", 0.0957, 0.6637, 0.8915], ["O", 0.2448, 0.1683, 0.6766], ["Sc", 0.7483, 0.1792, 0.2191], ["O", 0.3033, 0.3644, 0.0279], ["O", 0.1074, 0.3817, 0.2985], ["O", 0.3642, 0.1413, 0.897], ["La", 0.4562, 0.1981, 0.7195], ["La", 0.8498, 0.7076, 0.598], ["La", 0.3218, 0.7596, 0.3295], ["O", 0.8572, 0.4176, 0.7608], ["Sc", 0.0952, 0.8358, 0.5789], ["O", 0.3283, 0.96, 0.3186], ["O", 0.966, 0.1981, 0.834], ["Sc", 0.9945, 0.4087, 0.1788]]}, "structure_after_r2scan": {"lattice_angstrom": [[11.822, 0.042, 0.095], [0.042, 11.85, -0.65], [0.095, -0.65, 11.695]], "sites_fractional": [["O", 0.6581, 0.8071, 0.9378], ["La", 0.4831, 0.8046, 0.5875], ["La", 0.1907, 0.6203, 0.0725], ["La", 0.6594, 0.0451, 0.5507], ["O", 0.9575, 0.8761, 0.691], ["O", 0.1631, 0.9848, 0.6529], ["O", 0.0123, 0.5548, 0.1164], ["La", 0.5211, 0.1777, 0.0262], ["La", 0.0064, 0.0967, 0.667], ["Sc", 0.7342, 0.6503, 0.9166], ["O", 0.0153, 0.7491, 0.4697], ["O", 0.1133, 0.9443, 0.9854], ["La", 0.279, 0.0365, 0.4999], ["La", 0.9936, 0.8679, 0.3147], ["O", 0.6006, 0.2776, 0.6538], ["O", 0.7824, 0.5106, 0.0228], ["O", 0.4832, 0.6531, 0.3799], ["O", 0.3675, 0.9013, 0.9905], ["La", 0.2557, 0.9737, 0.8311], ["O", 0.1676, 0.774, 0.7412], ["La", 0.0637, 0.5522, 0.4071], ["La", 0.9944, 0.8086, 0.8796], ["O", 0.6749, 0.8681, 0.6502], ["O", 0.5928, 0.1145, 0.8377], ["O", 0.2792, 0.8289, 0.5072], ["Sc", 0.2145, 0.3195, 0.56], ["O", 0.5762, 0.5726, 0.8929], ["Sc", 0.9851, 0.4152, 0.6346], ["O", 0.8941, 0.0182, 0.2274], ["La", 0.7444, 0.4875, 0.4107], ["O", 0.864, 0.966, 0.9542], ["O", 0.1365, 0.482, 0.5675], ["La", 0.5226, 0.2855, 0.4337], ["O", 0.6636, 0.572, 0.2295], ["O", 0.7095, 0.2647, 0.0066], ["O", 0.5767, 0.8246, 0.1889], ["O", 0.1575, 0.7949, 0.2047], ["La", 0.9895, 0.1128, 0.0288], ["O", 0.8581, 0.7218, 0.0281], ["O", 0.9037, 0.2468, 0.2044], ["O", 0.6497, 0.0686, 0.1361], ["Sc", 0.4188, 0.4763, 0.9755], ["La", 0.7642, 0.891, 0.1138], ["O", 0.4721, 0.1114, 0.5015], ["Sc", 0.69, 0.4019, 0.114], ["O", 0.7119, 0.6764, 0.466], ["La", 0.2786, 0.3037, 0.2203], ["O", 0.4201, 0.4142, 0.3247], ["O", 0.8836, 0.4982, 0.2724], ["La", 0.716, 0.9585, 0.8244], ["O", 0.234, 0.221, 0.4101], ["O", 0.4147, 0.371, 0.8313], ["Sc", 0.8457, 0.6175, 0.1613], ["O", 0.8413, 0.6631, 0.789], ["O", 0.1062, 0.4203, 0.7723], ["O", 0.3701, 0.3913, 0.5676], ["O", 0.4062, 0.1443, 0.1852], ["O", 0.5811, 0.8862, 0.4291], ["O", 0.4125, 0.9696, 0.685], ["La", 0.2476, 0.9816, 0.1356], ["O", 0.255, 0.5853, 0.3841], ["O", 0.0211, 0.3253, 0.0025], ["O", 0.8019, 0.0995, 0.6977], ["O", 0.0643, 0.0142, 0.4373], ["O", 0.3349, 0.6102, 0.9154], ["La", 0.5212, 0.4767, 0.7034], ["La", 0.961, 0.4883, 0.9122], ["La", 0.2255, 0.5901, 0.7487], ["Sc", 0.6432, 0.7404, 0.3307], ["O", 0.5731, 0.4648, 0.5082], ["La", 0.5212, 0.0061, 0.2837], ["Sc", 0.4952, 0.5305, 0.2336], ["O", 0.5213, 0.4044, 0.0906], ["La", 0.4804, 0.7503, 0.0053], ["O", 0.4005, 0.6228, 0.1393], ["La", 0.036, 0.1835, 0.3486], ["O", 0.9023, 0.5216, 0.5367], ["O", 0.4093, 0.6257, 0.6343], ["La", 0.7317, 0.265, 0.8026], ["Sc", 0.3899, 0.5319, 0.4718], ["O", 0.1399, 0.1464, 0.1679], ["La", 0.1982, 0.2884, 0.8812], ["O", 0.6726, 0.3251, 0.2672], ["O", 0.812, 0.7694, 0.2649], ["O", 0.684, 0.1283, 0.3833], ["O", 0.0265, 0.2653, 0.5512], ["O", 0.0929, 0.6366, 0.9068], ["O", 0.2468, 0.2051, 0.6678], ["Sc", 0.7547, 0.1706, 0.2362], ["O", 0.2716, 0.4183, 0.047], ["O", 0.0991, 0.3756, 0.2862], ["O", 0.3428, 0.1478, 0.9078], ["La", 0.4388, 0.1777, 0.7223], ["La", 0.8417, 0.7291, 0.6039], ["La", 0.3186, 0.754, 0.3225], ["O", 0.8692, 0.3848, 0.7547], ["Sc", 0.1201, 0.8306, 0.5969], ["O", 0.3367, 0.9502, 0.3104], ["O", 0.0813, 0.1265, 0.8477], ["Sc", 0.9855, 0.3891, 0.168]]}, "run_times": ["r²SCAN and HSE06 on the channel's crystal in our DFT code (8 atoms): 8 s on 16 vCPUs (Intel Xeon).", "melt, quench and vibrations of the glass with PET-MAD, 6 runs (100 atoms): 1,691 to 1,967 s each on 4 vCPUs (AMD EPYC).", "r²SCAN relaxation of the glass in our DFT code, 6 runs (100 atoms): 163 to 811 s each on 16 vCPUs (AMD EPYC, Intel Xeon).", "levels of the glass in our DFT code, once with HSE06 and twice with dielectric-dependent PBE0, 6 runs (100 atoms): 260 to 1,423 s each on 16 vCPUs (AMD EPYC, Intel Xeon).", "melt and quench of the insulator on the channel with PET-MAD, 10 runs (270 atoms): 634 to 1,962 s each on 16 vCPUs (AMD EPYC, Intel Xeon).", "r²SCAN relaxation of the stack in our DFT code, 10 runs (366 atoms): 245 to 580 s each on 16 vCPUs (AMD EPYC, Intel Xeon)."]}